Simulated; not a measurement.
{"formula": "SrAl2O4", "space_group": "C2", "property": "electric field gradients and quadrupole couplings", "method": {"name": "r²SCAN", "program": "dft", "known_error": "In our tests on 74 crystals, 83 quadrupole couplings of various elements lay typically 10% from the measured ones, and within 25% four times in five, though small ones can be far off."}, "notes": ["The gradients are for atoms at rest. Vzz is the tensor's principal value of largest size. A coupling is the size of eQVzz/h, for the isotope's tabulated quadrupole moment Q (Stone, IAEA, INDC(NDS)-0833, 2021). A site's number counts its element's sites in the structure's order.", "The remaining notes are on the crystal's structure and ground state.", "The gap in r²SCAN is typically 20 to 30% too narrow, by our tests."], "caution": "Some of these results are doubtful; see the notes after them.", "values": {"sites": {"Sr": {"Vzz_1e21_V_per_m2": -8.6, "asymmetry": 0.45, "isotope": "87Sr", "quadrupole_coupling_size_MHz": 63.5, "highest_NQR_line_MHz": 10.4}, "Al1": {"Vzz_1e21_V_per_m2": -1.06, "asymmetry": 0.88, "Vzz_axis": "at 20° to its shortest bond (to O)", "isotope": "27Al", "quadrupole_coupling_size_MHz": 3.74, "highest_NQR_line_MHz": 1.01}, "Al2": {"Vzz_1e21_V_per_m2": 0.59, "asymmetry": 0.12, "Vzz_axis": "at 25° to its shortest bond (to O)", "isotope": "27Al", "quadrupole_coupling_size_MHz": 2.11, "highest_NQR_line_MHz": 0.631}, "O1": {"Vzz_1e21_V_per_m2": 2.72, "asymmetry": 0.18, "isotope": "17O", "quadrupole_coupling_size_MHz": 1.68, "highest_NQR_line_MHz": 0.502}, "O2": {"Vzz_1e21_V_per_m2": 2.02, "asymmetry": 0.0, "isotope": "17O", "quadrupole_coupling_size_MHz": 1.25, "highest_NQR_line_MHz": 0.376}, "O3": {"Vzz_1e21_V_per_m2": 2.31, "asymmetry": 0.32, "isotope": "17O", "quadrupole_coupling_size_MHz": 1.43, "highest_NQR_line_MHz": 0.422}, "O4": {"Vzz_1e21_V_per_m2": 2.64, "asymmetry": 0.45, "isotope": "17O", "quadrupole_coupling_size_MHz": 1.63, "highest_NQR_line_MHz": 0.472}, "O5": {"Vzz_1e21_V_per_m2": 2.62, "asymmetry": 0.47, "isotope": "17O", "quadrupole_coupling_size_MHz": 1.62, "highest_NQR_line_MHz": 0.468}}}, "structure": {"cell": {"a": 8.974, "b": 5.069, "c": 8.502, "beta": 93.64}, "sites": [["Sr", "4c", 0.0126, 0, 0.2413], ["Al", "4c", 0.1659, 0.4799, 0.5529], ["Al", "4c", 0.1671, 0.5339, 0.9437], ["O", "2a", 0, 0.6722, 0], ["O", "2b", 0, 0.3044, 0.5], ["O", "4c", 0.1667, 0.6128, 0.7434], ["O", "4c", 0.1735, 0.1909, 0.9699], ["O", "4c", 0.1867, 0.7507, 0.4295]], "relaxed_in": "r²SCAN", "starting_structure": "a calculated one from the Materials Project"}, "ground_state": {"method": "r²SCAN", "program": "dft", "energy_above_hull_meV_per_atom": 15, "magnetic_order": "none"}, "notes_on_the_results": {"notes": ["By Löwdin's projections, Al1's p orbital along the axis of Vzz holds 0.42 electrons, and the two across it 0.41 each on average; Al2's p orbital along the axis of Vzz holds 0.40 electrons, and the two across it 0.41 each on average. These counts move charge from anions to cations, so they compare only between sites with like neighbours, and to about 0.03 electron. In our tests an imbalance of under 0.2 electron followed the gradient poorly.", "Where the asymmetry is near 1, Vzz's sign and axis say little.", "The remaining notes are on the crystal's structure and ground state.", "The crystal lies 15 meV per atom above another structure of this formula, a measured one (COD 2002284) in space group P2_1."]}, "run_times": {"this_property": ["r²SCAN single point with electric field gradients (14 atoms, 243 k-points): 6 s on 16 vCPUs (AMD EPYC).", "r²SCAN single point (14 atoms, 243 k-points): 10 s on 16 vCPUs (AMD EPYC).", "Together these used 4.3 vCPU-minutes."]}}